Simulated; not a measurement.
{"formula": "MgIr3B2", "space_group": "P6/mmm", "property": "Mössbauer parameters", "of": {"nucleus": "193Ir"}, "method": {"name": "r²SCAN", "program": "dft", "known_error": "These runs use's own PAW data, which differ from the ground state's."}, "notes": ["Spin–orbit coupling is left out, which can move the gradients at and beside Ir. In our tests it moved some heavy elements' by next to nothing, and Bi's in Bi₂Se₃ by over half."], "structure": {"cell": {"a": 5.549, "c": 2.885}, "sites": [["Mg", "1a", 0, 0, 0], ["Ir", "3g", 0.5, 0, 0.5], ["B", "2c", "1/3", "2/3", 0]], "relaxed_in": "r²SCAN", "starting_structure": "a calculated one from the Open Quantum Materials Database"}, "values": {"sites": {"Ir": {"isomer_shift_mm_per_s": -0.38, "quadrupole_splitting_mm_per_s": 1.98, "Vzz_1e21_V_per_m2": 12.6, "asymmetry": 0.39, "Vzz_axis": "at right angles to c"}}}, "ground_state": {"method": "r²SCAN", "program": "dft", "energy_above_hull_meV_per_atom": 10, "magnetic_order": "none"}, "notes_on_the_results": {"notes": ["The parameters are for atoms at rest. Velocities are for the γ ray of 73 keV. The splitting has the sign of eQVzz, for the ground level's tabulated quadrupole moment Q of +751 mb (Stone, IAEA, INDC(NDS)-0833, 2021).", "By Löwdin's projections in the DFT code, Ir's d orbitals hold 7.98 electrons, and dxy + dx²−y² − (dxz + dyz)/2 − dz² is −0.49, with z along the axis of Vzz. These counts move charge from anions to cations, so they compare only between sites with like neighbours, and to about 0.03 electron. A positive imbalance makes Vzz more positive, but uneven p orbitals, which aren't counted, often outweigh it.", "The isomer shift is against Ir metal, from the density at the nucleus by a straight line that is fitted to the measured shifts of 7 sites. So few sites make the known error itself unsure, and five of them are complex ions, which we calculated in salts of our own choice."]}, "run_times": {"this_property": ["r²SCAN single point with electric field gradients (6 atoms, 6,300 k-points): 41 s on 4 vCPUs (Intel Xeon).", "r²SCAN single point with electric field gradients on a coarser k-mesh as a check (6 atoms, 3,168 k-points): 15 s on 4 vCPUs (Intel Xeon).", "r²SCAN single point (6 atoms, 1,377 k-points): 8 s on 4 vCPUs (AMD EPYC).", "Together these used 4.3 vCPU-minutes."]}}